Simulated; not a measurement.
{"formula": "Na3MgCo2O6", "space_group": "C2", "property": "magnetic ground state among collinear orders", "method": {"name": "r²SCAN+U (U = 2.3 eV on Co)", "program": "dft", "known_error": "On oxides and halides with a U in our tests, it told rightly whether a magnet has a net moment or is an antiferromagnet in 158 of 184, missed measured ordered moments by 0.3 μB on average, and gave an order to 10 of 11 that really have none. Its competing phases and elements may have used any of our builds. Put on one zero, their energies agreed within 0.13 meV per atom in nine of ten, but about one magnetic run in fifty ended in another state."}, "notes": ["The moments are spins alone, and a site's is that within a sphere whose radius is about 0.4 of its atom's shortest bond.", "A label such as Co1 counts that element's sites, in the structure's order.", "The crystal's structure is within 0.1 Å of space group C2/m.", "In our tests on oxides, the gap in r²SCAN with a U missed measured ones by 0.5 eV on average, and was about as often too wide as too narrow.", "With a U, an order of the d orbitals can distort a crystal far more than it really does."], "caution": "Some of these results are doubtful; see the notes after them.", "values": {"magnetic_order": "antiferromagnetic", "kind_of_order_is_decided_in_this_method": true, "net_moment_μB_per_formula_unit": 0.0, "site_moments_μB": {"Co1": [1.12, -1.12], "O1": [0.03, -0.03], "O3": [0.03, -0.03]}, "list_of_orders": [{"order": "spins opposed in 2/3 of the Co1–Co1 pairs at 5.07 Å, none at 5.51 Å and all at 6.23 Å", "energy_meV_per_magnetic_atom": -6.2}, {"order": "the ground state's order (spins opposed in 2/3 of the Co1–Co1 pairs at 5.07 Å, all at 5.51 Å and none at 6.23 Å)", "energy_meV_per_magnetic_atom": -6.0}, {"order": "spins opposed in 2/3 of the Co1–Co1 pairs at 5.07 Å, all at 5.51 Å and all at 6.23 Å", "energy_meV_per_magnetic_atom": -5.8}, {"order": "spins opposed in 2/3 of the Co1–Co1 pairs at 5.07 Å, none at 5.51 Å and none at 6.23 Å", "energy_meV_per_magnetic_atom": -5.4}, {"order": "parallel spins", "energy_meV_per_magnetic_atom": 0}]}, "structure": {"cell": {"a": 5.063, "b": 8.778, "c": 5.508, "beta": 107.92}, "sites": [["Na", "2a", 0, 0, 0], ["Na", "2a", 0, 0.3292, 0], ["Na", "2a", 0, 0.6665, 0], ["Mg", "2b", 0, 0.1651, 0.5], ["Co", "2b", 0, 0.4984, 0.5], ["Co", "2b", 0, 0.832, 0.5], ["O", "4c", 0.2144, 0.6625, 0.6951], ["O", "4c", 0.2367, 0.3419, 0.6944], ["O", "4c", 0.2448, 0.9908, 0.6942]], "relaxed_in": "r²SCAN+U (U = 2.3 eV on Co)", "starting_structure": "a guess, made by putting other elements into another crystal's structure, and relaxing or resizing it with learned potentials"}, "ground_state": {"method": "r²SCAN+U", "program": "dft", "energy_above_hull_meV_per_atom": 0}, "notes_on_the_results": {"notes": ["By their coarse meshes of k-points, the list's energies can be several meV off.", "The crystal's relaxation began in space group C2/m with 12 atoms in the primitive cell, and didn't keep that symmetry.", "Spins are opposed in 2/3 of the Co1–Co1 pairs at 5.07 Å and in all at 5.51 Å. The spins form alternating (1 1 −1) layers, 3.8 Å apart.", "This is the lowest state found from 12 collinear starts. The list's distances and energies, per magnetic atom, are from rougher runs with fewer k-points, on the structure relaxed from parallel spins. With the two compared states relaxed and with the full k-points, this state lies 6.4 meV per magnetic atom below parallel spins. The order that is lowest in the list has no final run to set against this one, so the pattern of the opposed spins is in doubt. The list leaves out further states, from +0.1 up. The atoms that count as magnetic here are half of the Co.", "The electrons with a U may settle in several states, and this is the lowest that a search found in this cell. The orbitals with a U have less symmetry than the starting structure, and the atoms were free to follow. A run that starts from free atoms' orbitals, with high parallel spins, ends instead in a metal with moments of 2.8 μB. That lies 114 meV per atom above the lowest state that a search of the orbitals finds, with both on a starting guess that a learned potential had relaxed and DFT hadn't."]}}